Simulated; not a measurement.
{"formula": "BaSiO3", "space_group": "P2_12_12_1", "property": "point defect", "of": {"defect": "P on Si's site"}, "method": {"name": "r²SCAN supercell at one k-point, searched from several starting structures in PBEsol, corrected for its size, and set against HSE06's band edges, with the energies of the states that are stable or nearly so from a larger supercell of 160 atoms", "program": "VASP 6.6.1, with our DFT code for the band edges and the permittivity, and pydefect 0.10.1 for the correction", "known_error": "Twenty donors' levels were 0.15 eV from measured ones on average, but the seven deeper than 0.1 eV were 0.4 off and the worst 1.4; formation energies were 0.5 eV off for Schottky and Frenkel pairs, nearly all in halides, and a like calculation of neutral oxygen vacancies was 0.8 eV off; those tests had no larger supercell."}, "notes": ["Charges from +1 to −1 were calculated, in a supercell of 80 atoms whose images lie 10.8 Å apart. There, at one mean-value k-point, away from Γ, VASP relaxed 16 defect structures with PBEsol, and then, with r²SCAN, the best at each charge that the defect held. A relaxation stops, often at its first step in the second functional, once it is predicted to gain under 4 meV more in the first or 8 meV in the second, and that gain is counted. One that runs out of steps may have up to 50 meV left. The size correction (after Kumagai and Oba) uses a static permittivity of 10.3 to 16.2 by axis.", "The remaining notes are on the crystal's structure and ground state.", "A real form can lie above another if it is made at high pressure or temperature. DFT can also misrank two forms, as r²SCAN puts rutile above anatase, and hcp Co above bcc.", "The gap in r²SCAN is typically 20 to 30% too narrow, by our tests."], "caution": "Some of these results are doubtful; see the notes after them.", "values": {"host_band_gap_eV": 6.38, "stable_charges": [1, -1], "transition_levels": [{"charges": "+1/-1", "above_valence_band_eV": 4.94, "below_conduction_band_eV": 1.43}], "formation_energy_with_fermi_level_at_valence_band_top_eV": {"+1": -2.9, "-1": 6.99}, "formation_energy_with_fermi_level_in_mid_gap_eV": 0.29, "growth_for_these_energies": {"favours_the_defect": "most", "chemical_potentials_from_elements_at_0_K_eV": {"P": -0.19, "Si": -1.27}, "in_equilibrium_with": ["solid Ba₂Si₃O₈ from the Materials Project", "solid BaP₃ from the Materials Project", "solid Ba₃(PO₄)₂ from the Materials Project"]}}, "structure": {"cell": {"a": 4.589, "b": 5.618, "c": 12.475}, "sites": [["Ba", "4a", 0.229, 0.1867, 0.1426], ["Si", "4a", 0.1759, 0.8004, 0.9266], ["O", "4a", 0.1771, 0.2794, 0.5434], ["O", "4a", 0.2408, 0.0762, 0.904], ["O", "4a", 0.2436, 0.6141, 0.8329]], "relaxed_in": "r²SCAN", "starting_structure": "a calculated one from the Materials Project"}, "ground_state": {"method": "r²SCAN", "program": "our DFT code", "energy_above_hull_meV_per_atom": 15, "magnetic_order": "none"}, "notes_on_the_results": {"notes": ["Aligned by the mean electrostatic potential, HSE06's valence-band top lies 0.80 eV below r²SCAN's, and its conduction-band bottom 0.27 eV above r²SCAN's, whose gap is 5.31 eV with the supercell's settings. Unless it is said below, a deep level stays put while those edges move, so its depth changes by that edge's shift.", "With r²SCAN, VASP also relaxed the states that are stable or nearly so in a larger supercell, of 160 atoms whose images lie 14.5 Å apart, and corrected them likewise. That changed their energies by −0.02 eV at +1, +0.01 eV at 0, +0.02 eV at 0 with the electron trapped and +0.08 eV at −1. The results include those changes, while the structures, the relaxation that follows a capture and any other state's energy are the first cell's. Counting from the valence-band top, the first cell alone gave (+1/−1) at 4.90 eV.", "The level (+1/−1) takes more than one electron at once (negative U), and there the charge 0 lies 0.16 eV higher with its electron self-trapped (and its self-interaction taken out).", "At a charge of +1, it has 4 O at 1.51 to 1.58 Å, where Si had 4 O at 1.60 to 1.67 Å. At a charge of −1, it has 3 O at 1.57 to 1.71 Å, where Si had 4 O at 1.60 to 1.67 Å (of which 1 O is now 2.88 Å away), and lies 0.4 Å off the site, and 2 O atoms have moved 1.0 to 1.1 Å off their sites.", "The following capture's numbers are only for information, and aren't settled, since one of its two states is never stable. At a charge of 0 the defect can capture a hole from the valence-band top, which frees 5.11 eV. The atoms then move, by 6.0 amu^½ Å in mass-weighted distance, and give 3.64 eV to phonons, so the emission peaks at 1.46 eV. Of that relaxation, 0.45 eV is the correction for the cell's size, mostly for the ions' polarisation beyond it. The motion and its forces are only those within the cell. By the forces that set off that motion, the phonons' mean energy is 52 meV, and so the Huang–Rhys factor is 69. That makes the band 1.03 eV wide at half its height in the cold, and 1.17 eV at 300 K. The two states' parabolas cross 0.15 eV up, which is the classical barrier to capture without light. Any error in HSE06's gap passes into these energies. This capture is at the level (+1/0), 5.11 eV above the valence-band top and 1.27 eV below the conduction-band bottom. That isn't among the levels above, since the state at a charge of 0 misses being stable by 0.16 eV where it comes nearest. In that state the electron traps itself. 31% of its orbital is on one P, with 49% in all on two O nearby. The P's 4 bonds to O, of 1.51 to 1.58 Å, lengthen by between 0.04 and 0.37 Å. The P moves 0.24 Å relative to those neighbours.", "With the Fermi level at the valence-band top, the formation energy is 2.21 eV at a charge of 0. By these runs that charge is never stable.", "O₂ is taken as no richer than at 1000 K and 1 bar, and all else is at 0 K. With the Fermi level less than 2.90 eV above the valence-band top its energy is below zero, so it would form until it had pushed the Fermi level back.", "Only the nearest neighbours are listed, so longer bonds may be left out. HSE06 often makes so wide a gap too narrow, by a few tenths of an eV or, in the widest, by over 2 eV, so levels may lie further from one edge or both than is given, and one just inside the true gap may be missed. The edges' error also passes into the formation energies of charged states, and of those with a shallow or localised carrier.", "The remaining notes are on the crystal's structure and ground state.", "The crystal lies 15 meV per atom above another structure of this formula, one from the Materials Project in space group C2/c."]}, "run_times": {"this_property": ["Our DFT code, r²SCAN single point (20 atoms, 32 k-points): 8 s on 4 vCPUs (AMD EPYC 9R45).", "Our DFT code, HSE06 single point with band energies (20 atoms, 18 k-points, bands at 7 k-points): 71 s on 16 vCPUs (AMD EPYC 9R45).", "Our DFT code, r²SCAN single point with band energies (20 atoms, 64 k-points, bands at 4 k-points): 16 s on 4 vCPUs (Intel Xeon 6975P-C).", "Our DFT code, r²SCAN DFPT Γ-point phonons, permittivity and Born charges with their ground state (20 atoms, 32 k-points, further k-points of its own for the field's response): 47 s on 16 vCPUs (AMD EPYC).", "pydefect, finite-size charge corrections, 28 runs: 2 to 3 s each on 4 vCPUs (Intel Xeon), summing to 59 s.", "Its runs, timed or not, include those on the perfect crystal, and any on an element, but not those behind its hull of competing phases."]}}